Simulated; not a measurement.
{"formula": "Bi(TeO3)I", "space_group": "P2_1/c", "property": "band gap", "method": {"name": "HSE06, without phonons or spin–orbit coupling, but for the values that name the coupling", "program": "dft", "known_error": "In our tests on 56 compounds of Tl, Pb or Bi, HSE06 without spin–orbit coupling missed the measured gap by 0.5 eV on average, and was usually too wide."}, "notes": ["HSE06's band edges were sought on its k-mesh, at points where the ground state's bands lie at or near their edges, and where its own levels pointed to a narrower gap. So a place that symmetry doesn't fix is usually taken from those bands, and is only rough.", "The change that spin–orbit coupling makes to the gap is from HSE06 made self-consistent with it.", "HSE06's band edges weren't searched for again with the coupling, so its gap with that may really be narrower.", "In our tests on 16 gaps under 4 eV, HSE06 with the coupling was 0.2 eV narrower than measured on average, and it can be 1 eV narrower in an ionic crystal.", "Coordinates of k are in the reciprocal axes of the conventional cell."], "caution": "The crystal's structure or ground state is in some doubt; see the notes after the results.", "values": {"band_gap_eV": 3.3, "gap_type": "indirect", "valence_top_at": "near k = (0.36, 0.02, 0.15)", "conduction_bottom_at": "near k = (0.49, 0.4, 0)", "least_direct_gap_eV": 3.38, "least_direct_gap_at": "near k = (0.43, 0.39, 0.02)", "band_gap_with_spin_orbit_eV": 2.83, "least_direct_gap_with_spin_orbit_eV": 2.88}, "structure": {"cell": {"a": 9.074, "b": 7.078, "c": 8.014, "beta": 104.23}, "sites": [["Bi", "4e", 0.0951, 0.1265, 0.328], ["Te", "4e", 0.2371, 0.6784, 0.507], ["I", "4e", 0.3705, 0.1636, 0.6474], ["O", "4e", 0.0696, 0.6473, 0.9721], ["O", "4e", 0.1084, 0.0029, 0.8748], ["O", "4e", 0.2093, 0.6202, 0.7273]], "relaxed_in": "r²SCAN+rVV10", "starting_structure": "a calculated one from the Materials Project"}, "ground_state": {"method": "r²SCAN+rVV10", "program": "dft", "energy_above_hull_meV_per_atom": 0, "band_gap_eV": 2.71, "band_gap_with_spin_orbit_eV": 2.3, "magnetic_order": "none"}, "notes_on_the_results": {"notes": ["The remaining notes are on the crystal's structure and ground state.", "Learned potentials relaxed some other structures of this formula and put them higher, and DFT didn't calculate them, so one may still be lower.", "The ground state's band edges weren't searched for again with spin–orbit coupling, so its gap with that may be too wide."]}, "run_times": {"this_property": ["HSE06 single point with band energies (24 atoms, 24 k-points, bands at 7 k-points): 31 s on 32 vCPUs (AMD EPYC).", "HSE06 single point with band energies (24 atoms, 8 k-points, bands at 3 k-points): 27 s on 16 vCPUs (AMD EPYC).", "HSE06+SOC single point with band energies (24 atoms, 8 k-points, bands at 3 k-points): 1.8 min on 32 vCPUs (AMD EPYC).", "Together these used 81 vCPU-minutes."]}}